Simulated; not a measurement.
{"material": "amorphous Ge₀.₇Ti₀.₃O₂ on 4H-SiC", "family": "amorphous insulators on GaN and silicon carbide", "design": {"channel": "4H-SiC", "host": "Ge", "guest": "Ti", "share": 0.3, "nitrogen": 0}, "what": "one periodic stack of amorphous Ge₀.₇Ti₀.₃O₂ and 4H-SiC(0001), with two interfaces", "formula": "Ti10C120Ge24H24O80Si120", "method": "Quenched from the melt with the learned potential PET-MAD, and partly relaxed in r²SCAN with the channel's inner planes held. The barriers use this stack's line-up, HSE06 edges for the channel, and dielectric-dependent PBE0 edges for the vibrating glass. The channel is two mirrored halves, whose backs are capped with hydrogen and face each other across a gap.", "check_against_measurements": {"summary": "Barriers for holes were compared with 18 photoemission values from three groups, mostly of simple oxides on GaN. A change of insulator within one group's values was 0.63 eV off, against 1.03 eV for predicting no change, but among the metal oxides alone it was hardly better than predicting no change. Barriers for electrons failed the same check (1.6 eV off, no better than no change), and oxynitrides, the interface's own dipole and the other properties are unchecked.", "properties": {"barrier for holes": {"bar": "missed, with an error in a change of 0.63 eV, where 0.5 was allowed and predicting no change gives 1.03", "least_change_taken_as_resolved": "0.65 eV"}}, "failed": {"barrier for electrons": "an error in a change of 1.63 eV, against a bar of 0.50 and 1.60 for predicting no change"}}, "known_limit": "Against 12 measured cases on GaN and SiC, ten of this method's conduction edges were within about 0.8 eV, as often high as low. MgO's was about 3 eV too low, and that of an oxide of Al and Ti 1.5 eV too high. So a change in the barrier for electrons between insulators was no better than predicting none.", "caveats": ["By our own rule, a cell is partly crystallised if its cations' strongest Bragg peak is over half a perfect crystal's. Glassy ones have 0.15 to 0.4 of it, and some lie between.", "The hybrid's gaps of these glasses can miss those of real films by about 2 eV either way. Silica's is 9.9 eV against a measured 8.9 (Afanas'ev and Stesmans, 2000), and MgO's barriers on GaN are 2.3 eV for holes and 0.1 for electrons, against a measured 1.2 and 2.8 (Supardan and colleagues, 2019)."], "quench_ps": 14.1, "partly_crystallised": false, "strongest_bragg_peak_of_the_cations": 0.224, "barriers_ev": {"electrons": 0.236, "holes": 3.441}, "r2scan_gap_at_one_k_point_ev": 1.456, "largest_force_left_ev_angstrom": 0.124, "structure_from_learned_potential": {"lattice_angstrom": [[9.228, 5.328, 0.0], [-9.228, 5.328, 0.0], [0.0, 0.0, 45.196]], "sites_fractional": [["Si", 0.0039, 0.5052, 0.6048], ["Si", 0.1709, 0.8363, 0.6042], ["Si", 0.0052, 0.0022, 0.6074], ["Si", 0.1614, 0.3404, 0.6084], ["Si", 0.3386, 0.6746, 0.6074], ["Si", 0.3355, 0.1685, 0.6051], ["Si", 0.4939, 0.4983, 0.6085], ["Si", 0.665, 0.8374, 0.6068], ["Si", 0.5037, 0.0041, 0.6051], ["Si", 0.6661, 0.3331, 0.6056], ["Si", 0.8356, 0.6657, 0.6091], ["Si", 0.8366, 0.1752, 0.6066], ["C", 0.1714, 0.671, 0.5918], ["C", 0.3369, 0.0039, 0.5911], ["C", 0.1683, 0.1722, 0.5937], ["C", 0.3322, 0.5035, 0.5937], ["C", 0.5013, 0.8374, 0.5913], ["C", 0.5001, 0.3364, 0.5926], ["C", 0.6664, 0.6665, 0.5952], ["C", 0.8375, 0.0043, 0.5943], ["C", 0.6686, 0.1689, 0.5917], ["C", 0.8329, 0.5014, 0.5928], ["C", 0.9999, 0.8334, 0.5929], ["C", 0.0, 0.337, 0.5911], ["Si", 0.168, 0.6672, 0.5505], ["Si", 0.3341, 0.0006, 0.55], ["Si", 0.1666, 0.168, 0.5513], ["Si", 0.3329, 0.5006, 0.5515], ["Si", 0.4998, 0.8337, 0.5504], ["Si", 0.4998, 0.3342, 0.5508], ["Si", 0.6665, 0.6662, 0.552], ["Si", 0.8344, 0.0009, 0.5515], ["Si", 0.6672, 0.167, 0.5504], ["Si", 0.833, 0.5004, 0.551], ["Si", 0.9991, 0.8329, 0.551], ["Si", 0.0001, 0.3337, 0.5504], ["C", 0.1667, 0.5, 0.5368], ["C", 0.3333, 0.8333, 0.5368], ["C", 0.1667, 1.0, 0.5368], ["C", 0.3333, 0.3333, 0.5368], ["C", 0.5, 0.6667, 0.5368], ["C", 0.5, 0.1667, 0.5368], ["C", 0.6667, 0.5, 0.5368], ["C", 0.8333, 0.8333, 0.5368], ["C", 0.6667, 1.0, 0.5368], ["C", 0.8333, 0.3333, 0.5368], ["C", 0.0, 0.6667, 0.5368], ["C", 0.0, 0.1667, 0.5368], ["Si", 0.1667, 0.5, 0.4949], ["Si", 0.3333, 0.8333, 0.4949], ["Si", 0.1667, 1.0, 0.4949], ["Si", 0.3333, 0.3333, 0.4949], ["Si", 0.5, 0.6667, 0.4949], ["Si", 0.5, 0.1667, 0.4949], ["Si", 0.6667, 0.5, 0.4949], ["Si", 0.8333, 0.8333, 0.4949], ["Si", 0.6667, 1.0, 0.4949], ["Si", 0.8333, 0.3333, 0.4949], ["Si", 0.0, 0.6667, 0.4949], ["Si", 0.0, 0.1667, 0.4949], ["C", 0.1667, 0.6667, 0.481], ["C", 0.3333, 0.0, 0.481], ["C", 0.1667, 0.1667, 0.481], ["C", 0.3333, 0.5, 0.481], ["C", 0.5, 0.8333, 0.481], ["C", 0.5, 0.3333, 0.481], ["C", 0.6667, 0.6667, 0.481], ["C", 0.8333, 0.0, 0.481], ["C", 0.6667, 0.1667, 0.481], ["C", 0.8333, 0.5, 0.481], ["C", 0.0, 0.8333, 0.481], ["C", 0.0, 0.3333, 0.481], ["Si", 0.1667, 0.6667, 0.4392], ["Si", 0.3333, 0.0, 0.4392], ["Si", 0.1667, 0.1667, 0.4392], ["Si", 0.3333, 0.5, 0.4392], ["Si", 0.5, 0.8333, 0.4392], ["Si", 0.5, 0.3333, 0.4392], ["Si", 0.6667, 0.6667, 0.4392], ["Si", 0.8333, 0.0, 0.4392], ["Si", 0.6667, 0.1667, 0.4392], ["Si", 0.8333, 0.5, 0.4392], ["Si", 0.0, 0.8333, 0.4392], ["Si", 0.0, 0.3333, 0.4392], ["C", 1.0, 0.5, 0.4254], ["C", 0.1667, 0.8333, 0.4254], ["C", 0.0, 0.0, 0.4254], ["C", 0.1667, 0.3333, 0.4254], ["C", 0.3333, 0.6667, 0.4254], ["C", 0.3333, 0.1667, 0.4254], ["C", 0.5, 0.5, 0.4254], ["C", 0.6667, 0.8333, 0.4254], ["C", 0.5, 1.0, 0.4254], ["C", 0.6667, 0.3333, 0.4254], ["C", 0.8333, 0.6667, 0.4254], ["C", 0.8333, 0.1667, 0.4254], ["Si", 1.0, 0.5, 0.3835], ["Si", 0.1667, 0.8333, 0.3835], ["Si", 0.0, 0.0, 0.3835], ["Si", 0.1667, 0.3333, 0.3835], ["Si", 0.3333, 0.6667, 0.3835], ["Si", 0.3333, 0.1667, 0.3835], ["Si", 0.5, 0.5, 0.3835], ["Si", 0.6667, 0.8333, 0.3835], ["Si", 0.5, 1.0, 0.3835], ["Si", 0.6667, 0.3333, 0.3835], ["Si", 0.8333, 0.6667, 0.3835], ["Si", 0.8333, 0.1667, 0.3835], ["C", 0.1667, 0.6667, 0.3695], ["C", 0.3333, 0.0, 0.3695], ["C", 0.1667, 0.1667, 0.3695], ["C", 0.3333, 0.5, 0.3695], ["C", 0.5, 0.8333, 0.3695], ["C", 0.5, 0.3333, 0.3695], ["C", 0.6667, 0.6667, 0.3695], ["C", 0.8333, 0.0, 0.3695], ["C", 0.6667, 0.1667, 0.3695], ["C", 0.8333, 0.5, 0.3695], ["C", 0.0, 0.8333, 0.3695], ["C", 0.0, 0.3333, 0.3695], ["H", 0.1667, 0.6667, 0.3459], ["H", 0.3333, 0.0, 0.3459], ["H", 0.1667, 0.1667, 0.3459], ["H", 0.3333, 0.5, 0.3459], ["H", 0.5, 0.8333, 0.3459], ["H", 0.5, 0.3333, 0.3459], ["H", 0.6667, 0.6667, 0.3459], ["H", 0.8333, 0.0, 0.3459], ["H", 0.6667, 0.1667, 0.3459], ["H", 0.8333, 0.5, 0.3459], ["H", 0.0, 0.8333, 0.3459], ["H", 0.0, 0.3333, 0.3459], ["Si", 0.0009, 0.4973, 0.9988], ["Si", 0.1656, 0.8356, 0.0005], ["Si", 0.0001, 0.0044, 0.0002], ["Si", 0.1647, 0.3331, 1.0], ["Si", 0.3333, 0.6723, 0.9994], ["Si", 0.3304, 0.1695, 0.0008], ["Si", 0.5016, 0.5049, 0.9992], ["Si", 0.6656, 0.8351, 0.0015], ["Si", 0.4985, 0.0026, 0.002], ["Si", 0.6646, 0.3335, 0.0003], ["Si", 0.8307, 0.6685, 0.9994], ["Si", 0.8255, 0.166, 0.999], ["C", 0.1648, 0.667, 0.0135], ["C", 0.3315, 0.0024, 0.0146], ["C", 0.1652, 0.1686, 0.0151], ["C", 0.3325, 0.5034, 0.0124], ["C", 0.4986, 0.8354, 0.0146], ["C", 0.499, 0.3366, 0.0134], ["C", 0.6662, 0.6681, 0.0149], ["C", 0.8326, 0.0031, 0.0135], ["C", 0.664, 0.1678, 0.0148], ["C", 0.8345, 0.5019, 0.0126], ["C", 0.9985, 0.8351, 0.0131], ["C", 0.9964, 0.3308, 0.0133], ["Si", 0.1662, 0.6664, 0.0554], ["Si", 0.3329, 0.0005, 0.056], ["Si", 0.1663, 0.167, 0.0561], ["Si", 0.3333, 0.5008, 0.0551], ["Si", 0.4995, 0.8333, 0.0561], ["Si", 0.4998, 0.3342, 0.0554], ["Si", 0.6665, 0.6665, 0.056], ["Si", 0.8336, 0.0011, 0.0555], ["Si", 0.6665, 0.1669, 0.0561], ["Si", 0.8339, 0.5006, 0.055], ["Si", 0.9996, 0.8335, 0.0554], ["Si", 0.9991, 0.3326, 0.0553], ["C", 0.1667, 0.5, 0.0695], ["C", 0.3333, 0.8333, 0.0695], ["C", 0.1667, 1.0, 0.0695], ["C", 0.3333, 0.3333, 0.0695], ["C", 0.5, 0.6667, 0.0695], ["C", 0.5, 0.1667, 0.0695], ["C", 0.6667, 0.5, 0.0695], ["C", 0.8333, 0.8333, 0.0695], ["C", 0.6667, 1.0, 0.0695], ["C", 0.8333, 0.3333, 0.0695], ["C", 0.0, 0.6667, 0.0695], ["C", 0.0, 0.1667, 0.0695], ["Si", 0.1667, 0.5, 0.1114], ["Si", 0.3333, 0.8333, 0.1114], ["Si", 0.1667, 1.0, 0.1114], ["Si", 0.3333, 0.3333, 0.1114], ["Si", 0.5, 0.6667, 0.1114], ["Si", 0.5, 0.1667, 0.1114], ["Si", 0.6667, 0.5, 0.1114], ["Si", 0.8333, 0.8333, 0.1114], ["Si", 0.6667, 1.0, 0.1114], ["Si", 0.8333, 0.3333, 0.1114], ["Si", 0.0, 0.6667, 0.1114], ["Si", 0.0, 0.1667, 0.1114], ["C", 0.1667, 0.6667, 0.1254], ["C", 0.3333, 0.0, 0.1254], ["C", 0.1667, 0.1667, 0.1254], ["C", 0.3333, 0.5, 0.1254], ["C", 0.5, 0.8333, 0.1254], ["C", 0.5, 0.3333, 0.1254], ["C", 0.6667, 0.6667, 0.1254], ["C", 0.8333, 0.0, 0.1254], ["C", 0.6667, 0.1667, 0.1254], ["C", 0.8333, 0.5, 0.1254], ["C", 0.0, 0.8333, 0.1254], ["C", 0.0, 0.3333, 0.1254], ["Si", 0.1667, 0.6667, 0.1671], ["Si", 0.3333, 0.0, 0.1671], ["Si", 0.1667, 0.1667, 0.1671], ["Si", 0.3333, 0.5, 0.1671], ["Si", 0.5, 0.8333, 0.1671], ["Si", 0.5, 0.3333, 0.1671], ["Si", 0.6667, 0.6667, 0.1671], ["Si", 0.8333, 0.0, 0.1671], ["Si", 0.6667, 0.1667, 0.1671], ["Si", 0.8333, 0.5, 0.1671], ["Si", 0.0, 0.8333, 0.1671], ["Si", 0.0, 0.3333, 0.1671], ["C", 1.0, 0.5, 0.1809], ["C", 0.1667, 0.8333, 0.1809], ["C", 0.0, 0.0, 0.1809], ["C", 0.1667, 0.3333, 0.1809], ["C", 0.3333, 0.6667, 0.1809], ["C", 0.3333, 0.1667, 0.1809], ["C", 0.5, 0.5, 0.1809], ["C", 0.6667, 0.8333, 0.1809], ["C", 0.5, 1.0, 0.1809], ["C", 0.6667, 0.3333, 0.1809], ["C", 0.8333, 0.6667, 0.1809], ["C", 0.8333, 0.1667, 0.1809], ["Si", 1.0, 0.5, 0.2228], ["Si", 0.1667, 0.8333, 0.2228], ["Si", 0.0, 0.0, 0.2228], ["Si", 0.1667, 0.3333, 0.2228], ["Si", 0.3333, 0.6667, 0.2228], ["Si", 0.3333, 0.1667, 0.2228], ["Si", 0.5, 0.5, 0.2228], ["Si", 0.6667, 0.8333, 0.2228], ["Si", 0.5, 1.0, 0.2228], ["Si", 0.6667, 0.3333, 0.2228], ["Si", 0.8333, 0.6667, 0.2228], ["Si", 0.8333, 0.1667, 0.2228], ["C", 0.1667, 0.6667, 0.2368], ["C", 0.3333, 0.0, 0.2368], ["C", 0.1667, 0.1667, 0.2368], ["C", 0.3333, 0.5, 0.2368], ["C", 0.5, 0.8333, 0.2368], ["C", 0.5, 0.3333, 0.2368], ["C", 0.6667, 0.6667, 0.2368], ["C", 0.8333, 0.0, 0.2368], ["C", 0.6667, 0.1667, 0.2368], ["C", 0.8333, 0.5, 0.2368], ["C", 0.0, 0.8333, 0.2368], ["C", 0.0, 0.3333, 0.2368], ["H", 0.1667, 0.6667, 0.2605], ["H", 0.3333, 0.0, 0.2605], ["H", 0.1667, 0.1667, 0.2605], ["H", 0.3333, 0.5, 0.2605], ["H", 0.5, 0.8333, 0.2605], ["H", 0.5, 0.3333, 0.2605], ["H", 0.6667, 0.6667, 0.2605], ["H", 0.8333, 0.0, 0.2605], ["H", 0.6667, 0.1667, 0.2605], ["H", 0.8333, 0.5, 0.2605], ["H", 0.0, 0.8333, 0.2605], ["H", 0.0, 0.3333, 0.2605], ["O", 0.0685, 0.7728, 0.6899], ["O", 0.4167, 0.6743, 0.8908], ["Ge", 0.6817, 0.197, 0.7334], ["O", 0.7579, 0.8984, 0.8622], ["Ti", 0.1646, 0.167, 0.9442], ["O", 0.6464, 0.1747, 0.6958], ["O", 0.0452, 0.1528, 0.7518], ["Ge", 0.8737, 0.8412, 0.7246], ["O", 0.8827, 0.4583, 0.6884], ["O", 0.2293, 0.6171, 0.7919], ["Ti", 0.6094, 0.8356, 0.89], ["O", 0.3143, 0.1921, 0.7445], ["O", 0.581, 0.5138, 0.8387], ["O", 0.6442, 0.5605, 0.7787], ["Ti", 0.512, 0.3222, 0.8421], ["O", 0.9945, 0.323, 0.8018], ["O", 0.1808, 0.4307, 0.7472], ["O", 0.9705, 0.86, 0.7582], ["O", 0.1063, 0.5784, 0.9077], ["Ge", 0.5481, 0.9076, 0.8192], ["Ge", 0.4073, 0.4067, 0.6797], ["O", 0.5184, 0.9132, 0.8571], ["O", 0.2021, 0.7183, 0.8559], ["O", 0.306, 0.386, 0.7946], ["Ge", 0.0493, 0.2909, 0.8699], ["O", 0.0723, 0.3068, 0.9092], ["Ge", 0.2421, 0.7767, 0.7794], ["O", 0.0543, 0.1319, 0.8607], ["O", 0.1902, 0.5942, 0.7021], ["Ge", 0.1748, 0.9875, 0.6587], ["O", 0.181, 0.8437, 0.9642], ["O", 0.3567, 0.6987, 0.6433], ["O", 0.4738, 0.2685, 0.7992], ["O", 0.1171, 0.7943, 0.8019], ["Ge", 0.1887, 0.1289, 0.7145], ["O", 0.2304, 0.2802, 0.6924], ["Ge", 0.2663, 0.6933, 0.8899], ["O", 0.3296, 0.8625, 0.9102], ["O", 0.5109, 0.0101, 0.6421], ["Ti", 0.2103, 0.8654, 0.8367], ["O", 0.4694, 0.4796, 0.6445], ["O", 0.1808, 0.438, 0.8493], ["O", 0.6072, 0.2369, 0.8586], ["Ge", 0.0088, 0.2871, 0.7367], ["O", 0.3376, 0.0285, 0.8629], ["Ge", 0.6545, 0.6543, 0.8122], ["O", 0.3362, 0.1502, 0.6418], ["Ti", 0.1833, 0.4469, 0.8081], ["O", 0.27, 0.0456, 0.6927], ["Ti", 0.8187, 0.261, 0.8197], ["O", 0.079, 0.9198, 0.8543], ["Ge", 0.3101, 0.5658, 0.7239], ["O", 0.7613, 0.3939, 0.8073], ["O", 0.8823, 0.2634, 0.8571], ["O", 0.4393, 0.5512, 0.703], ["Ti", 0.5276, 0.1919, 0.6696], ["O", 0.5104, 0.3285, 0.6896], ["O", 0.6641, 0.8297, 0.9656], ["Ge", 0.3062, 0.234, 0.7814], ["O", 0.518, 0.525, 0.9629], ["O", 0.8003, 0.1628, 0.9629], ["Ge", 0.587, 0.8705, 0.7299], ["O", 0.6479, 0.8476, 0.6417], ["O", 0.5852, 0.0181, 0.7473], ["O", 0.631, 0.9957, 0.9069], ["O", 0.6815, 0.0817, 0.8089], ["O", 0.7441, 0.8721, 0.743], ["Ge", 0.689, 0.211, 0.9402], ["Ge", 0.2059, 0.0973, 0.8711], ["O", 0.7997, 0.6761, 0.7061], ["O", 0.8428, 0.6601, 0.6454], ["O", 0.341, 0.2707, 0.8582], ["O", 0.029, 0.0003, 0.6439], ["O", 0.6244, 0.3156, 0.7467], ["O", 0.313, 0.1707, 0.9648], ["O", 0.828, 0.3305, 0.9161], ["Ge", 0.3357, 0.8519, 0.9486], ["O", 0.2197, 0.8156, 0.7434], ["Ge", 0.0007, 0.0118, 0.7782], ["O", 0.1857, 0.8494, 0.6402], ["Ge", 0.6479, 0.3982, 0.7804], ["O", 0.6761, 0.7289, 0.9115], ["O", 0.5627, 0.755, 0.8088], ["Ge", 0.6686, 0.684, 0.9479], ["O", 0.338, 0.6975, 0.9629], ["O", 0.537, 0.1639, 0.9169], ["O", 0.6463, 0.3133, 0.6415], ["O", 0.0143, 0.5162, 0.6403], ["Ge", 0.0078, 0.4178, 0.9274], ["Ge", 0.2196, 0.7721, 0.7051], ["O", 0.3887, 0.8822, 0.6901], ["O", 0.1689, 0.077, 0.7978], ["Ge", 0.8925, 0.6202, 0.6802], ["Ti", 0.9763, 0.3582, 0.6647], ["O", 0.1365, 0.3511, 0.6437], ["O", 0.0088, 0.9939, 0.7047], ["O", 0.3856, 0.9007, 0.8049], ["O", 0.6176, 0.8704, 0.6926], ["O", 0.8439, 0.2059, 0.6423], ["O", 0.6595, 0.3227, 0.9647], ["O", 0.9779, 0.2665, 0.6996], ["O", 0.1894, 0.1, 0.909], ["O", 0.8176, 0.6748, 0.9631], ["Ti", 0.9074, 0.9315, 0.8409], ["Ti", 0.5194, 0.0705, 0.8829], ["O", 0.4252, 0.7225, 0.7448], ["O", 0.0133, 0.4874, 0.9629], ["O", 0.8517, 0.275, 0.7514], ["O", 0.1643, 0.323, 0.9638], ["O", 0.0138, 0.0208, 0.9639], ["Ge", 0.5023, 0.852, 0.6623], ["O", 0.8342, 0.7542, 0.8229], ["O", 0.4919, 0.0004, 0.9651], ["O", 0.8924, 0.0143, 0.8061]]}, "structure_after_r2scan": {"lattice_angstrom": [[9.228, 5.328, 0.0], [-9.228, 5.328, 0.0], [0.0, 0.0, 45.196]], "sites_fractional": [["Si", 0.0031, 0.5012, 0.6053], ["Si", 0.1689, 0.832, 0.6042], ["Si", 0.0048, 0.9996, 0.6069], ["Si", 0.1619, 0.3363, 0.6078], ["Si", 0.3377, 0.67, 0.6069], ["Si", 0.3361, 0.1663, 0.6045], ["Si", 0.4934, 0.4941, 0.6087], ["Si", 0.6655, 0.8359, 0.6067], ["Si", 0.5018, 0.9995, 0.6049], ["Si", 0.6669, 0.3303, 0.6051], ["Si", 0.8357, 0.6621, 0.6088], ["Si", 0.8361, 0.1709, 0.6061], ["C", 0.1702, 0.6672, 0.5921], ["C", 0.3355, 0.0002, 0.5912], ["C", 0.1687, 0.1696, 0.5934], ["C", 0.3325, 0.5, 0.5937], ["C", 0.5006, 0.8341, 0.5912], ["C", 0.501, 0.3342, 0.5926], ["C", 0.666, 0.6641, 0.5958], ["C", 0.8374, 0.0014, 0.5939], ["C", 0.6674, 0.1651, 0.5917], ["C", 0.8334, 0.4985, 0.5926], ["C", 0.999, 0.8305, 0.5927], ["C", 1.0, 0.3342, 0.5911], ["Si", 0.1676, 0.6666, 0.5505], ["Si", 0.3339, 0.9999, 0.55], ["Si", 0.1668, 0.1676, 0.5511], ["Si", 0.333, 0.4999, 0.5514], ["Si", 0.4997, 0.8333, 0.5503], ["Si", 0.5, 0.3339, 0.5506], ["Si", 0.6663, 0.6657, 0.552], ["Si", 0.8345, 0.0004, 0.5513], ["Si", 0.667, 0.1662, 0.5503], ["Si", 0.8332, 0.4998, 0.5508], ["Si", 0.9989, 0.8323, 0.5509], ["Si", 0.0001, 0.3334, 0.5503], ["C", 0.1667, 0.5, 0.5368], ["C", 0.3333, 0.8333, 0.5368], ["C", 0.1667, 1.0, 0.5368], ["C", 0.3333, 0.3333, 0.5368], ["C", 0.5, 0.6667, 0.5368], ["C", 0.5, 0.1667, 0.5368], ["C", 0.6667, 0.5, 0.5368], ["C", 0.8333, 0.8333, 0.5368], ["C", 0.6667, 1.0, 0.5368], ["C", 0.8333, 0.3333, 0.5368], ["C", 0.0, 0.6667, 0.5368], ["C", 0.0, 0.1667, 0.5368], ["Si", 0.1667, 0.5, 0.4949], ["Si", 0.3333, 0.8333, 0.4949], ["Si", 0.1667, 1.0, 0.4949], ["Si", 0.3333, 0.3333, 0.4949], ["Si", 0.5, 0.6667, 0.4949], ["Si", 0.5, 0.1667, 0.4949], ["Si", 0.6667, 0.5, 0.4949], ["Si", 0.8333, 0.8333, 0.4949], ["Si", 0.6667, 1.0, 0.4949], ["Si", 0.8333, 0.3333, 0.4949], ["Si", 0.0, 0.6667, 0.4949], ["Si", 0.0, 0.1667, 0.4949], ["C", 0.1667, 0.6667, 0.481], ["C", 0.3333, 0.0, 0.481], ["C", 0.1667, 0.1667, 0.481], ["C", 0.3333, 0.5, 0.481], ["C", 0.5, 0.8333, 0.481], ["C", 0.5, 0.3333, 0.481], ["C", 0.6667, 0.6667, 0.481], ["C", 0.8333, 0.0, 0.481], ["C", 0.6667, 0.1667, 0.481], ["C", 0.8333, 0.5, 0.481], ["C", 0.0, 0.8333, 0.481], ["C", 0.0, 0.3333, 0.481], ["Si", 0.1667, 0.6667, 0.4392], ["Si", 0.3333, 0.0, 0.4392], ["Si", 0.1667, 0.1667, 0.4392], ["Si", 0.3333, 0.5, 0.4392], ["Si", 0.5, 0.8333, 0.4392], ["Si", 0.5, 0.3333, 0.4392], ["Si", 0.6667, 0.6667, 0.4392], ["Si", 0.8333, 0.0, 0.4392], ["Si", 0.6667, 0.1667, 0.4392], ["Si", 0.8333, 0.5, 0.4392], ["Si", 0.0, 0.8333, 0.4392], ["Si", 0.0, 0.3333, 0.4392], ["C", 1.0, 0.5, 0.4254], ["C", 0.1667, 0.8333, 0.4254], ["C", 0.0, 0.0, 0.4254], ["C", 0.1667, 0.3333, 0.4254], ["C", 0.3333, 0.6667, 0.4254], ["C", 0.3333, 0.1667, 0.4254], ["C", 0.5, 0.5, 0.4254], ["C", 0.6667, 0.8333, 0.4254], ["C", 0.5, 1.0, 0.4254], ["C", 0.6667, 0.3333, 0.4254], ["C", 0.8333, 0.6667, 0.4254], ["C", 0.8333, 0.1667, 0.4254], ["Si", 1.0, 0.5, 0.3835], ["Si", 0.1667, 0.8333, 0.3835], ["Si", 0.0, 0.0, 0.3835], ["Si", 0.1667, 0.3333, 0.3835], ["Si", 0.3333, 0.6667, 0.3835], ["Si", 0.3333, 0.1667, 0.3835], ["Si", 0.5, 0.5, 0.3835], ["Si", 0.6667, 0.8333, 0.3835], ["Si", 0.5, 1.0, 0.3835], ["Si", 0.6667, 0.3333, 0.3835], ["Si", 0.8333, 0.6667, 0.3835], ["Si", 0.8333, 0.1667, 0.3835], ["C", 0.1667, 0.6667, 0.3695], ["C", 0.3333, 0.0, 0.3695], ["C", 0.1667, 0.1667, 0.3695], ["C", 0.3333, 0.5, 0.3695], ["C", 0.5, 0.8333, 0.3695], ["C", 0.5, 0.3333, 0.3695], ["C", 0.6667, 0.6667, 0.3695], ["C", 0.8333, 0.0, 0.3695], ["C", 0.6667, 0.1667, 0.3695], ["C", 0.8333, 0.5, 0.3695], ["C", 0.0, 0.8333, 0.3695], ["C", 0.0, 0.3333, 0.3695], ["H", 0.1667, 0.6667, 0.3459], ["H", 0.3333, 0.0, 0.3459], ["H", 0.1667, 0.1667, 0.3459], ["H", 0.3333, 0.5, 0.3459], ["H", 0.5, 0.8333, 0.3459], ["H", 0.5, 0.3333, 0.3459], ["H", 0.6667, 0.6667, 0.3459], ["H", 0.8333, 0.0, 0.3459], ["H", 0.6667, 0.1667, 0.3459], ["H", 0.8333, 0.5, 0.3459], ["H", 0.0, 0.8333, 0.3459], ["H", 0.0, 0.3333, 0.3459], ["Si", 0.0008, 0.4969, 0.9999], ["Si", 0.1666, 0.8329, 0.9999], ["Si", 0.9999, 0.0013, 0.9996], ["Si", 0.1601, 0.3317, 0.9998], ["Si", 0.3332, 0.6681, 0.0004], ["Si", 0.3301, 0.1699, 0.9998], ["Si", 0.5012, 0.5015, 0.9995], ["Si", 0.6655, 0.8321, 0.0009], ["Si", 0.4975, 0.9996, 0.0013], ["Si", 0.6665, 0.3322, 0.9997], ["Si", 0.8319, 0.6656, 0.0003], ["Si", 0.8259, 0.1629, 0.0003], ["C", 0.1656, 0.6662, 0.0141], ["C", 0.3312, 0.0022, 0.0137], ["C", 0.1641, 0.1679, 0.0142], ["C", 0.331, 0.4986, 0.0124], ["C", 0.4996, 0.8337, 0.0145], ["C", 0.4998, 0.3341, 0.013], ["C", 0.6658, 0.6659, 0.0149], ["C", 0.8327, 0.9997, 0.0134], ["C", 0.6629, 0.1655, 0.0145], ["C", 0.8339, 0.4996, 0.0132], ["C", 0.9999, 0.8337, 0.0128], ["C", 0.9953, 0.3292, 0.0142], ["Si", 0.1663, 0.6666, 0.0557], ["Si", 0.3329, 0.0006, 0.0556], ["Si", 0.1659, 0.1669, 0.0558], ["Si", 0.3328, 0.4996, 0.0552], ["Si", 0.5, 0.8333, 0.056], ["Si", 0.5001, 0.3335, 0.0553], ["Si", 0.6664, 0.6662, 0.056], ["Si", 0.8336, 0.0001, 0.0555], ["Si", 0.6659, 0.1664, 0.056], ["Si", 0.8335, 0.4999, 0.0553], ["Si", 0.0002, 0.8334, 0.0553], ["Si", 0.9991, 0.3322, 0.0558], ["C", 0.1667, 0.5, 0.0695], ["C", 0.3333, 0.8333, 0.0695], ["C", 0.1667, 1.0, 0.0695], ["C", 0.3333, 0.3333, 0.0695], ["C", 0.5, 0.6667, 0.0695], ["C", 0.5, 0.1667, 0.0695], ["C", 0.6667, 0.5, 0.0695], ["C", 0.8333, 0.8333, 0.0695], ["C", 0.6667, 1.0, 0.0695], ["C", 0.8333, 0.3333, 0.0695], ["C", 0.0, 0.6667, 0.0695], ["C", 0.0, 0.1667, 0.0695], ["Si", 0.1667, 0.5, 0.1114], ["Si", 0.3333, 0.8333, 0.1114], ["Si", 0.1667, 1.0, 0.1114], ["Si", 0.3333, 0.3333, 0.1114], ["Si", 0.5, 0.6667, 0.1114], ["Si", 0.5, 0.1667, 0.1114], ["Si", 0.6667, 0.5, 0.1114], ["Si", 0.8333, 0.8333, 0.1114], ["Si", 0.6667, 1.0, 0.1114], ["Si", 0.8333, 0.3333, 0.1114], ["Si", 0.0, 0.6667, 0.1114], ["Si", 0.0, 0.1667, 0.1114], ["C", 0.1667, 0.6667, 0.1254], ["C", 0.3333, 0.0, 0.1254], ["C", 0.1667, 0.1667, 0.1254], ["C", 0.3333, 0.5, 0.1254], ["C", 0.5, 0.8333, 0.1254], ["C", 0.5, 0.3333, 0.1254], ["C", 0.6667, 0.6667, 0.1254], ["C", 0.8333, 0.0, 0.1254], ["C", 0.6667, 0.1667, 0.1254], ["C", 0.8333, 0.5, 0.1254], ["C", 0.0, 0.8333, 0.1254], ["C", 0.0, 0.3333, 0.1254], ["Si", 0.1667, 0.6667, 0.1671], ["Si", 0.3333, 0.0, 0.1671], ["Si", 0.1667, 0.1667, 0.1671], ["Si", 0.3333, 0.5, 0.1671], ["Si", 0.5, 0.8333, 0.1671], ["Si", 0.5, 0.3333, 0.1671], ["Si", 0.6667, 0.6667, 0.1671], ["Si", 0.8333, 0.0, 0.1671], ["Si", 0.6667, 0.1667, 0.1671], ["Si", 0.8333, 0.5, 0.1671], ["Si", 0.0, 0.8333, 0.1671], ["Si", 0.0, 0.3333, 0.1671], ["C", 1.0, 0.5, 0.1809], ["C", 0.1667, 0.8333, 0.1809], ["C", 0.0, 0.0, 0.1809], ["C", 0.1667, 0.3333, 0.1809], ["C", 0.3333, 0.6667, 0.1809], ["C", 0.3333, 0.1667, 0.1809], ["C", 0.5, 0.5, 0.1809], ["C", 0.6667, 0.8333, 0.1809], ["C", 0.5, 1.0, 0.1809], ["C", 0.6667, 0.3333, 0.1809], ["C", 0.8333, 0.6667, 0.1809], ["C", 0.8333, 0.1667, 0.1809], ["Si", 1.0, 0.5, 0.2228], ["Si", 0.1667, 0.8333, 0.2228], ["Si", 0.0, 0.0, 0.2228], ["Si", 0.1667, 0.3333, 0.2228], ["Si", 0.3333, 0.6667, 0.2228], ["Si", 0.3333, 0.1667, 0.2228], ["Si", 0.5, 0.5, 0.2228], ["Si", 0.6667, 0.8333, 0.2228], ["Si", 0.5, 1.0, 0.2228], ["Si", 0.6667, 0.3333, 0.2228], ["Si", 0.8333, 0.6667, 0.2228], ["Si", 0.8333, 0.1667, 0.2228], ["C", 0.1667, 0.6667, 0.2368], ["C", 0.3333, 0.0, 0.2368], ["C", 0.1667, 0.1667, 0.2368], ["C", 0.3333, 0.5, 0.2368], ["C", 0.5, 0.8333, 0.2368], ["C", 0.5, 0.3333, 0.2368], ["C", 0.6667, 0.6667, 0.2368], ["C", 0.8333, 0.0, 0.2368], ["C", 0.6667, 0.1667, 0.2368], ["C", 0.8333, 0.5, 0.2368], ["C", 0.0, 0.8333, 0.2368], ["C", 0.0, 0.3333, 0.2368], ["H", 0.1667, 0.6667, 0.2605], ["H", 0.3333, 0.0, 0.2605], ["H", 0.1667, 0.1667, 0.2605], ["H", 0.3333, 0.5, 0.2605], ["H", 0.5, 0.8333, 0.2605], ["H", 0.5, 0.3333, 0.2605], ["H", 0.6667, 0.6667, 0.2605], ["H", 0.8333, 0.0, 0.2605], ["H", 0.6667, 0.1667, 0.2605], ["H", 0.8333, 0.5, 0.2605], ["H", 0.0, 0.8333, 0.2605], ["H", 0.0, 0.3333, 0.2605], ["O", 0.0628, 0.7378, 0.6917], ["O", 0.4339, 0.6386, 0.8879], ["Ge", 0.6801, 0.1629, 0.7325], ["O", 0.7712, 0.8563, 0.8603], ["Ti", 0.1595, 0.1492, 0.9403], ["O", 0.6453, 0.1455, 0.6949], ["O", 0.0389, 0.1209, 0.7516], ["Ge", 0.8677, 0.8079, 0.7224], ["O", 0.8748, 0.4303, 0.6878], ["O", 0.2306, 0.5741, 0.7942], ["Ti", 0.6229, 0.7966, 0.8878], ["O", 0.3071, 0.1651, 0.7441], ["O", 0.5895, 0.4783, 0.8385], ["O", 0.6446, 0.5233, 0.778], ["Ti", 0.5306, 0.287, 0.8401], ["O", 0.9733, 0.2971, 0.8071], ["O", 0.1734, 0.3994, 0.7472], ["O", 0.9632, 0.8212, 0.7559], ["O", 0.1525, 0.5362, 0.9145], ["Ge", 0.5577, 0.8681, 0.818], ["Ge", 0.4039, 0.3824, 0.6792], ["O", 0.5295, 0.8765, 0.8558], ["O", 0.2032, 0.6708, 0.859], ["O", 0.275, 0.3302, 0.797], ["Ge", 0.0464, 0.2373, 0.8726], ["O", 0.082, 0.2507, 0.9114], ["Ge", 0.2494, 0.7332, 0.7794], ["O", 0.0689, 0.0907, 0.8604], ["O", 0.1939, 0.565, 0.7007], ["Ge", 0.1786, 0.9888, 0.657], ["O", 0.1833, 0.8357, 0.9633], ["O", 0.3553, 0.689, 0.6429], ["O", 0.4632, 0.2317, 0.7983], ["O", 0.1287, 0.753, 0.8036], ["Ge", 0.1812, 0.1024, 0.7141], ["O", 0.2253, 0.2546, 0.6917], ["Ge", 0.2837, 0.6563, 0.8917], ["O", 0.3463, 0.8323, 0.9104], ["O", 0.5039, 0.0008, 0.6425], ["Ti", 0.2194, 0.8193, 0.8382], ["O", 0.4673, 0.4677, 0.645], ["O", 0.171, 0.3914, 0.8529], ["O", 0.6211, 0.1873, 0.8554], ["Ge", 0.0042, 0.2562, 0.7356], ["O", 0.3481, 0.9839, 0.8644], ["Ge", 0.6665, 0.6182, 0.8118], ["O", 0.3392, 0.1488, 0.6416], ["Ti", 0.1655, 0.403, 0.812], ["O", 0.2602, 0.0207, 0.692], ["Ti", 0.7966, 0.2153, 0.8263], ["O", 0.0922, 0.88, 0.8544], ["Ge", 0.3059, 0.5329, 0.7243], ["O", 0.7325, 0.3456, 0.8102], ["O", 0.8727, 0.1938, 0.8614], ["O", 0.4386, 0.5173, 0.7055], ["Ti", 0.5384, 0.1806, 0.6683], ["O", 0.5063, 0.304, 0.6896], ["O", 0.6664, 0.8211, 0.9649], ["Ge", 0.2926, 0.1922, 0.7816], ["O", 0.5175, 0.5175, 0.9631], ["O", 0.8053, 0.1543, 0.9641], ["Ge", 0.5805, 0.8345, 0.7298], ["O", 0.6503, 0.8535, 0.6415], ["O", 0.5836, 0.9851, 0.7466], ["O", 0.6387, 0.953, 0.905], ["O", 0.6888, 0.0443, 0.8084], ["O", 0.7391, 0.8372, 0.7419], ["Ge", 0.7215, 0.2262, 0.9403], ["Ge", 0.2196, 0.0557, 0.8717], ["O", 0.7918, 0.645, 0.7037], ["O", 0.8457, 0.6513, 0.645], ["O", 0.3602, 0.2256, 0.8577], ["O", 0.0303, 0.9993, 0.6434], ["O", 0.6186, 0.2775, 0.7461], ["O", 0.3123, 0.1824, 0.9638], ["O", 0.875, 0.3212, 0.9182], ["Ge", 0.3369, 0.8359, 0.9491], ["O", 0.2139, 0.7715, 0.7444], ["Ge", 0.9922, 0.9716, 0.776], ["O", 0.1798, 0.8427, 0.6404], ["Ge", 0.6394, 0.3571, 0.7797], ["O", 0.6903, 0.7015, 0.9118], ["O", 0.5735, 0.717, 0.8082], ["Ge", 0.6723, 0.6729, 0.949], ["O", 0.3382, 0.6841, 0.9641], ["O", 0.5778, 0.1512, 0.9146], ["O", 0.651, 0.3096, 0.6412], ["O", 0.0108, 0.5065, 0.641], ["Ge", 0.0449, 0.3848, 0.9363], ["Ge", 0.2159, 0.7401, 0.705], ["O", 0.3839, 0.8605, 0.691], ["O", 0.159, 0.0267, 0.7956], ["Ge", 0.8924, 0.5952, 0.6783], ["Ti", 0.9778, 0.3436, 0.6645], ["O", 0.138, 0.3438, 0.6434], ["O", 0.0004, 0.9676, 0.7041], ["O", 0.3948, 0.8575, 0.8042], ["O", 0.6006, 0.8263, 0.6925], ["O", 0.8428, 0.1966, 0.642], ["O", 0.6688, 0.3233, 0.9636], ["O", 0.9725, 0.24, 0.6986], ["O", 0.1986, 0.0622, 0.9098], ["O", 0.8215, 0.6675, 0.964], ["Ti", 0.9229, 0.8943, 0.8392], ["Ti", 0.5342, 0.0279, 0.8839], ["O", 0.4193, 0.6891, 0.7461], ["O", 0.0103, 0.4837, 0.9645], ["O", 0.8484, 0.2433, 0.751], ["O", 0.1424, 0.32, 0.9623], ["O", 0.015, 0.0158, 0.9629], ["Ge", 0.498, 0.8385, 0.6624], ["O", 0.8485, 0.716, 0.821], ["O", 0.4884, 0.9898, 0.9645], ["O", 0.8927, 0.9749, 0.8058]]}, "definitions": "The barrier for holes is the channel's valence edge less the insulator's, and that for electrons is the insulator's conduction edge less the channel's. By our own rule, the glass's valence edge passes over one filled level for every 20 anions, which in oxides usually puts it 0.2 to 0.7 eV under the highest, and with nitrogen can put it further. Its conduction edge passes over up to as many empty levels that are spread over fewer than ten atoms.", "run_times": ["r²SCAN and HSE06 on the channel's crystal (8 atoms): 8 s on 16 vCPUs (Intel Xeon).", "melt, quench and vibrations of the glass with PET-MAD, 6 runs (111 atoms): 2,378 to 5,101 s each on 4 vCPUs (AMD EPYC).", "r²SCAN relaxation of the glass in the DFT code, 6 runs (111 atoms): 291 to 815 s each on 16 vCPUs (Intel Xeon).", "levels of the glass in the DFT code, once with HSE06 and twice with dielectric-dependent PBE0, 6 runs (111 atoms): 622 to 1,038 s each on 16 vCPUs (Intel Xeon).", "melt and quench of the insulator on the channel with PET-MAD, 10 runs (282 atoms): 1,176 to 2,653 s each on 16 vCPUs (AMD EPYC).", "r²SCAN relaxation of the stack in the DFT code, 10 runs (378 atoms): 269 to 548 s each on 16 vCPUs (Intel Xeon)."]}